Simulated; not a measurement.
{"formula": "LiCe2N3", "space_group": "Immm", "property": "orbital make-up of the electronic states", "method": {"name": "r²SCAN, with Löwdin's projections of the states", "program": "our DFT code", "known_error": "In our tests on 61 crystals, our DFT code and VASP agreed within 0.05 eV on a centre and 1 point on a share nine times in ten, but another choice of orbitals often changes a share by 10 to 60% of itself, and typically moves a centre by 0.1 eV, or by 0.3 for an early metal's d and 0.7 for a metal's p."}, "notes": ["Our DFT code projects the states on free atoms' orbitals, made orthogonal by Löwdin's method, and our own script averages over energy, so counts and shares are approximate.", "A shell's centre is the mean energy of the middle 80% of its filled states, over all its element's atoms, and its marks are the means around their 10% and 90% points. Its count includes its share of the bonds, so a formally empty shell has one too.", "What a shell has below the lowest energy that is counted, as in the 2s bands of N, O and F, is left out, so its count can be short.", "Energies are from the valence-band top, and states are counted down to −12 eV. A shell may have gaps between its marks, so its centre is a mean and needn't be a level. Weight in a distant band can pull a mark far out, and the centre too.", "The shares of the highest filled and the lowest empty state are means over any states that are degenerate with them. Those within 0.3 eV can differ, since a flatter band nearby can outweigh that state.", "The rest of the states lies in shells that aren't named, such as most elements' outer s, or in no orbital, as between the atoms. Most metals' empty p shells aren't projected on, so their neighbours' counts and shares take in part of that weight.", "The d shell of Ce is wide enough to take in part of the neighbours' states, so its weight in the filled states can be too high.", "These states are calculated without spin–orbit coupling, which would split Ce 4f.", "The remaining notes are on the crystal's structure and ground state.", "The gap in r²SCAN is typically 20 to 30% too narrow, by our tests."], "structure": {"cell": {"a": 3.628, "b": 4.461, "c": 11.166}, "sites": [["Li", "2a", 0, 0, 0], ["Ce", "4i", 0, 0, 0.3446], ["N", "2d", 0.5, 0, 0.5], ["N", "4j", 0.5, 0, 0.2068]], "relaxed_in": "r²SCAN", "starting_structure": "a calculated one, made by putting other elements into a structure from the Materials Project or the Crystallography Open Database and relaxing it with the learned potential PET-OMat"}, "values": {"filled_shells": {"Ce 5d": {"electrons_per_atom": 1.8, "centre_eV": -2.26, "lower_mark_eV": -6.0, "upper_mark_eV": -1.1}, "Ce 4f": {"electrons_per_atom": 0.9, "centre_eV": -1.1, "lower_mark_eV": -2.3, "upper_mark_eV": -0.5}, "N 2p": {"electrons_per_atom": 3.9, "centre_eV": -1.66, "lower_mark_eV": -2.8, "upper_mark_eV": -0.6}}, "shares_within_0.3_eV_of_the_valence_band_top_percent": {"N 2p": 63, "Ce 4f": 30, "Ce 5d": 1, "the rest": 6}, "shares_within_0.3_eV_of_the_conduction_band_bottom_percent": {"Ce 4f": 94, "Ce 5d": 5, "the rest": 1}, "shares_of_the_highest_filled_state_percent": {"N 2p": 63, "Ce 4f": 31, "the rest": 5}, "shares_of_the_lowest_empty_state_percent": {"Ce 4f": 82, "Ce 5d": 14, "the rest": 4}}, "ground_state": {"method": "r²SCAN", "program": "our DFT code", "energy_above_hull_meV_per_atom": 13, "magnetic_order": "none"}, "run_times": {"this_property": ["Our DFT code, r²SCAN single point with density of states (6 atoms, 7×7×7 k-mesh, 16×16×16 k-mesh for the density of states): 14 s on 16 vCPUs (Intel Xeon)."]}}